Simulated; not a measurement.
{"formula": "Sc3MgFe", "space_group": "Pmma", "property": "orbital make-up of the electronic states", "method": {"name": "r²SCAN, with Löwdin's projections of the states", "program": "our DFT code", "known_error": "In our tests on 61 crystals, our DFT code and VASP agreed within 0.05 eV on a centre and 1 point on a share nine times in ten, but another choice of orbitals often changes a share by 10 to 60% of itself, and typically moves a centre by 0.1 eV, or by 0.3 for an early metal's d and 0.7 for a metal's p."}, "notes": ["Our DFT code projects the states on free atoms' orbitals, made orthogonal by Löwdin's method, and our own script averages over energy, so counts and shares are approximate.", "A shell's centre is the mean energy of the middle 80% of its filled states, over all its element's atoms, and its marks are the means around their 10% and 90% points. Its count includes its share of the bonds, so a formally empty shell has one too.", "Energies are from the Fermi level, and states are counted down to −12 eV, or −17 for Sc 3d. A shell may have gaps between its marks, so its centre is a mean and needn't be a level. Weight in a distant band can pull a mark far out, and the centre too.", "Densities of states are of both spins, and are converged to about 5%, except beside narrow peaks and in dips. Those at the Fermi level are averaged over about 0.1 eV, so beside a steep edge they take in its tail.", "The rest of the states lies in shells that aren't named, such as most elements' outer s, or in no orbital, as between the atoms. Most metals' empty p shells aren't projected on, so their neighbours' counts and shares take in part of that weight.", "The d shell of Sc is wide enough to take in part of the neighbours' states, so its weight in the filled states and at the Fermi level can be too high.", "The remaining notes are on the crystal's structure and ground state.", "r²SCAN puts the magnetic metals Cr, Fe and Co too low in energy beside many of their compounds, so one that has been made can seem unstable, most of all where that element is among its competing phases.", "r²SCAN can give a metal moments that are too large, or that the real one lacks, and can choose the wrong order."], "values": {"filled_shells": {"Sc 3d": {"electrons_per_atom": 2.0, "centre_eV": -1.25, "lower_mark_eV": -2.9, "upper_mark_eV": -0.2}, "Fe 3d": {"electrons_per_atom": 6.9, "centre_eV": -1.92, "lower_mark_eV": -2.9, "upper_mark_eV": -0.6}}, "states_at_the_fermi_level_per_eV_per_atom": 0.74, "mean_states_per_eV_per_atom_in_ranges_from_the_fermi_level": {"−1.5 to 0 eV": 1.06, "−0.3 to 0 eV": 0.86, "0 to 0.3 eV": 0.71, "0 to 1.5 eV": 1.07}, "shares_at_the_fermi_level_percent": {"Sc 3d": 64, "Fe 3d": 14, "the rest": 22}, "states_at_the_fermi_level_per_eV_per_atom_of_its_element": {"Sc 3d": 0.8, "Fe 3d": 0.53}}, "structure": {"cell": {"a": 8.961, "b": 3.136, "c": 7.582}, "sites": [["Sc", "2e", 0.25, 0, 0.0569], ["Sc", "4i", 0.045, 0, 0.714], ["Mg", "2f", 0.25, 0.5, 0.4209], ["Fe", "2b", 0, 0.5, 0]], "relaxed_in": "r²SCAN", "starting_structure": "a calculated one from the Alexandria database"}, "ground_state": {"method": "r²SCAN", "program": "our DFT code", "energy_above_hull_meV_per_atom": 114, "magnetic_order": "antiferromagnetic"}, "notes_on_the_results": {"notes": ["Within 1.5 eV of the Fermi level the density of states, per eV and atom and averaged over about 0.1 eV, is highest (1.60) at the upper end of that range. Within 1.5 eV of the Fermi level it is lowest (0.69) at +0.10 eV."]}, "run_times": {"this_property": ["Our DFT code, r²SCAN single point with density of states (10 atoms, 220 k-points, 1,512-point k-mesh for the density of states, spin-polarised): 87 s on 16 vCPUs (AMD EPYC)."]}}